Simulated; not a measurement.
{"formula": "Ca3InAs2N", "space_group": "Immm", "property": "Seebeck coefficient against doping and temperature", "of": {"carriers": "electrons"}, "method": {"name": "Boltzmann equation at a constant relaxation time, on r²SCAN's bands with spin–orbit coupling", "program": "The DFT code and BoltzTraP2 26.3.1", "known_error": "In our tests on six undoped semimetals at 300 K, it had the wrong sign in four, and missed the measured coefficients by 9 to 177 μV/K. In later tests with the DFT code on ScAs and WSi₂, whose bands overlap by over 1 eV, it had the right signs, and missed their small coefficients by up to 7 μV/K. In our tests on 18 doped crystals with gaps under 1 eV in r²SCAN, it missed 76 measured coefficients by 24 μV/K in the median, and nine in ten by under 100."}, "notes": ["BoltzTraP2 interpolated the bands from 228 k-points that symmetry leaves distinct, and misses further points near the edges by about 1 meV.", "The undoped values hang on the gap, and the coefficient above all on the assumption that electrons and holes have the same relaxation time.", "Each mass is that of one parabolic band with as many electrons and the same conductivity or Seebeck coefficient. Those are of the electrons alone, and count the undoped crystal's own among them.", "The values without an axis are for grains of all orientations side by side.", "While one sign of carrier conducts, the coefficient depends on how the relaxation time changes with energy, and not on its length. The second set of values has scattering in proportion to the density of states, which in doped crystals missed measurements by more, nearly always falling short, and sometimes had the wrong sign.", "Doping only moves the Fermi level in the static crystal's bands, which is crude at 10²¹ per cm³. Phonon drag and polarons are left out, and whether the crystal can be so doped or so heated isn't calculated."], "caution": "Some of these results are doubtful; see the notes after them.", "structure": {"cell": {"a": 4.421, "b": 4.594, "c": 15.184}, "sites": [["Ca", "2a", 0, 0, 0], ["Ca", "4j", 0.5, 0, 0.335], ["In", "2c", 0.5, 0.5, 0], ["As", "4j", 0.5, 0, 0.1374], ["N", "2d", 0.5, 0, 0.5]], "relaxed_in": "r²SCAN", "starting_structure": "a calculated one from the Alexandria database"}, "values": {"net_doping_per_cm3": [1e+18, 1e+19, 1e+20, 1e+21], "seebeck_coefficient_microvolt_per_K": {"300 K": [-91, -95, -62, null], "600 K": [-98, -124, -114, null], "900 K": [-98, -112, -145, null]}, "seebeck_coefficient_with_scattering_by_density_of_states_microvolt_per_K": {"300 K": [-107, -34, -8, null], "600 K": [-72, -55, -5, null], "900 K": [-63, -58, -25, null]}, "seebeck_coefficient_by_axis_microvolt_per_K": {"a": {"300 K": [62, -115, -83, null], "600 K": [-7, -83, -148, null], "900 K": [-43, -71, -174, null]}, "b": {"300 K": [-128, -96, -54, null], "600 K": [-139, -143, -106, null], "900 K": [-141, -147, -144, null]}, "c": {"300 K": [-89, -88, -61, null], "600 K": [-85, -114, -106, null], "900 K": [-73, -88, -123, null]}}, "conductivity_over_relaxation_time_1e18_per_ohm_m_s": {"300 K": [0.93, 2.1, 11, null], "600 K": [2.5, 3.0, 11, null], "900 K": [5.1, 5.4, 11, null]}, "conductivity_over_relaxation_time_by_axis_1e18_per_ohm_m_s": {"a": {"300 K": [0.36, 0.6, 6.4, null], "600 K": [1.4, 1.5, 6.4, null], "900 K": [3.5, 3.6, 7.1, null]}, "b": {"300 K": [1.5, 3.8, 18, null], "600 K": [3.8, 4.8, 17, null], "900 K": [7.2, 7.8, 16, null]}, "c": {"300 K": [0.91, 2.0, 11, null], "600 K": [2.3, 2.8, 9.7, null], "900 K": [4.6, 4.8, 9.1, null]}}, "undoped_seebeck_coefficient_microvolt_per_K": {"300 K": -80, "600 K": -95, "900 K": -97}, "undoped_seebeck_coefficient_with_scattering_by_density_of_states_microvolt_per_K": {"300 K": -115, "600 K": -74, "900 K": -64}, "undoped_seebeck_coefficient_by_axis_microvolt_per_K": {"a": {"300 K": 94, "600 K": 1, "900 K": -40}, "b": {"300 K": -127, "600 K": -138, "900 K": -140}, "c": {"300 K": -80, "600 K": -81, "900 K": -71}}, "undoped_conductivity_over_relaxation_time_1e18_per_ohm_m_s": {"300 K": 0.86, "600 K": 2.5, "900 K": 5.0}, "undoped_conductivity_over_relaxation_time_by_axis_1e18_per_ohm_m_s": {"a": {"300 K": 0.37, "600 K": 1.4, "900 K": 3.5}, "b": {"300 K": 1.4, "600 K": 3.8, "900 K": 7.1}, "c": {"300 K": 0.84, "600 K": 2.3, "900 K": 4.6}}, "undoped_carriers_of_each_sign_per_cm3": {"300 K": 3e+18, "600 K": 1.3e+19, "900 K": 3.4e+19}, "fermi_level_above_the_conduction_band_bottom_eV": {"300 K": [0.03, 0.08, 0.24, null], "600 K": [0.05, 0.07, 0.22, null], "900 K": [0.07, 0.08, 0.19, null]}, "conductivity_mass_in_electron_masses": {"300 K": [0.12, 0.14, 0.25, null], "600 K": [0.18, 0.19, 0.26, null], "900 K": [0.24, 0.25, 0.29, null]}, "seebeck_mass_in_electron_masses": {"300 K": [0.16, 0.17, 0.45, null], "600 K": [0.26, 0.28, 0.47, null], "900 K": [0.4, 0.41, 0.5, null]}, "highest_power_factor_over_relaxation_time_1e10_W_per_m_K2_s": {"300 K": 4.5, "600 K": 16, "900 K": 29}, "doping_at_that_power_factor_per_cm3": {"300 K": 4e+20, "600 K": 3e+20, "900 K": 3e+20}, "seebeck_coefficient_at_that_power_factor_microvolt_per_K": {"300 K": -36, "600 K": -80, "900 K": -106}, "with_a_coefficient_of_at_least_100_microvolt_per_K": {"highest_power_factor_over_relaxation_time_1e10_W_per_m_K2_s": {"300 K": 1.8, "600 K": 15}, "doping_at_that_power_factor_per_cm3": {"300 K": 8e+18, "600 K": 2e+20}, "seebeck_coefficient_at_that_power_factor_microvolt_per_K": {"300 K": -100, "600 K": -100}}, "gap_of_these_bands_eV": 0.01}, "ground_state": {"method": "r²SCAN", "program": "dft", "energy_above_hull_meV_per_atom": 43, "magnetic_order": "none"}, "notes_on_the_results": {"notes": ["The undoped crystal's own electrons and holes change the coefficient by 10 μV/K or more up to 10¹⁸ per cm³ at 300 K, up to 10¹⁹ at 600 K and up to 10²⁰ at 900 K, and the second set's often at heavier doping and lower temperature too. Those values hang on the gap, and on giving electrons and holes the same relaxation time. r²SCAN usually makes a gap too narrow. HSE06 gives these bands a gap of 0.02 eV.", "The bands have a gap of 0.01 eV, against a gap or overlap of under 0.05 eV without spin–orbit coupling. A narrow gap or an overlap can change much with the method, and these results with it.", "Within 0.3 eV of their bottom, the conduction bands have minima at Γ (one valley) and at a point near k = (0, 0.42, 0.99) (2 valleys, 0.15 eV higher). Here k is in the reciprocal axes of the conventional cell. Valleys with a barrier of under 15 meV between them count as one.", "If the real crystal has a gap, even HSE06 may leave it too narrow or closed, since the structure was relaxed without one, which can move the bonds that set it.", "A null Seebeck coefficient at one doping is where the Fermi level would lie over 0.5 eV beyond the gap, which wasn't calculated.", "The highest power factor is sought among the dopings of 10¹⁷ to 10²¹ per cm³ that give the coefficient the carriers' own sign, and leave the Fermi level within 0.5 eV of the gap. At 300 and 600 K its coefficient is under 100 μV/K in size, so the carriers' own conduction of heat would leave a poor thermoelectric.", "The remaining notes are on the crystal's structure and ground state.", "The ground state's bands, in r²SCAN, touch or overlap only slightly, and that functional can close a real gap."]}, "run_times": {"this_property": ["r²SCAN+SOC single point with band energies, 4 runs (7 atoms, 336 k-points): from 24 s (bands at 92 k-points) to 40 s (bands at 50 k-points) on 16 vCPUs (Intel Xeon), summing to 2.0 min.", "BoltzTraP2, band interpolation and Boltzmann transport (7 atoms, 6 bands, 228 irreducible k-points): 18 s on 4 vCPUs (AMD EPYC).", "BoltzTraP2, band interpolation and search for valleys (7 atoms, 6 bands, 228 irreducible k-points): 14 s on 4 vCPUs (AMD EPYC).", "Together these used 35 vCPU-minutes."]}}